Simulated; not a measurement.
{"series": "Co(CH3)Cl* → CoCl* + CH3*, on the clean faces of conductors", "what_changes": "the face", "about": "These values are gathered from the members' own records, and the series may have further members that aren't given here. A pair of members is compared in the methods that have both. The methods disagree on it if two put it in opposite orders, each by more than any stated margin, and it's otherwise too close to tell if one is within that margin. Signs are counted likewise. A percentage is null where the mean size is within the margin. Agreement between methods doesn't show that they're right.", "quantities": [{"quantity": "the reaction's energy, in eV", "methods_and_checks": ["Plane-wave PAW DFT. rev-vdW-DF2 made the structures and vibrations, from starts that learned potentials proposed, and r²SCAN+rVV10, optB88-vdW and RPBE are single points on those structures. optB88-vdW is close kin to rev-vdW-DF2, so their agreement shows little, and RPBE has no dispersion, so it binds large fragments too weakly. A star marks what is adsorbed. Each fragment is alone in its cell on a clean face, where a film that grows is crowded and rough. Energies are electronic, with no zero-point energy unless they say so. Against 9 binding energies of H, O and small molecules on Ru, Rh and Ir, derived from measurements, the mean absolute error was 0.33 eV (29% of the mean size) in rev-vdW-DF2, 0.49 (43%) in r²SCAN+rVV10, 0.33 (29%) in optB88-vdW and 0.29 (25%) in RPBE. In rev-vdW-DF2, all of them were too strong. RPBE's error is mostly that of NH₃ and two alkanes, which it binds too weakly or not at all. In rev-vdW-DF2, 7 differences between them of over 0.2 eV (0.61 on average) were 25% off, and 100% had the right sign. So rev-vdW-DF2 missed our pass mark (0.2 eV and 25%, with differences under 50% off and 85% right in sign). Trends between faces are barely tested. No measured case had a halogen, a precursor or a large ligand, or was on Mo or a compound. In all 26 whole reactions that were checked against tabulated enthalpies (of metal halides, carbonyls and RuO₄), all four methods put the way from the gaseous precursor to the film too far uphill, by a mean 1.6 to 1.9 eV a molecule (47% to 57% of the mean size). Their spread doesn't show this error, and how it's shared among the steps is unknown."], "members": [{"member": "Co(0001)", "rev-vdW-DF2": -0.01, "r²SCAN+rVV10": -0.16, "optB88-vdW": 0.03, "RPBE": -0.19}, {"member": "CoAl(110)", "note": "Co(CH3)Cl* has a moment, but r²SCAN+rVV10 would make the whole slab a magnet. So that method ran without spin, and its energy includes rev-vdW-DF2's change with spin, of -0.01 eV. CoCl* has a moment, but r²SCAN+rVV10 would make the whole slab a magnet. So that method ran without spin, and its energy includes rev-vdW-DF2's change with spin, of -0.49 eV. CoCl* had the program's warning on its electronic state: lower energy magnetic state.", "rev-vdW-DF2": -0.5, "optB88-vdW": -0.49, "RPBE": -0.79}]}, {"quantity": "the barrier, as the rise from the reactants to the highest of them, the top and the products, in eV", "methods_and_checks": ["Plane-wave PAW DFT. rev-vdW-DF2 made the structures and vibrations, from starts that learned potentials proposed, and r²SCAN+rVV10, optB88-vdW and RPBE are single points on those structures. optB88-vdW is close kin to rev-vdW-DF2, so their agreement shows little, and RPBE has no dispersion, so it binds large fragments too weakly. A star marks what is adsorbed. Each fragment is alone in its cell on a clean face, where a film that grows is crowded and rough. Energies are electronic, with no zero-point energy unless they say so. Against 15 barriers of small molecules on Ru, Rh, Ir and NiAl, derived from measurements (three are those of functionals that match molecular beams, one of them RPBE), the mean absolute error was 0.41 eV (46% of the mean size) in rev-vdW-DF2, 0.50 (55%) in r²SCAN+rVV10, 0.35 (39%) in optB88-vdW and 0.16 (18%) in RPBE. On average rev-vdW-DF2 put the 7 from the gas 0.56 eV (77%) too low, the 5 splittings on the surface 0.29 eV (31%) too low and the 3 recombinations 0.28 eV (22%) too high. In rev-vdW-DF2, 29 differences between them of over 0.2 eV (0.87 on average) were 58% off, and 86% had the right sign. So rev-vdW-DF2 missed our pass mark (0.2 eV and 25%, with differences under 50% off and 85% right in sign). RPBE met it. Trends between faces are barely tested. No measured case had a halogen, a precursor or a large ligand, or was on Mo or a silicide. In all 26 whole reactions that were checked against tabulated enthalpies (of metal halides, carbonyls and RuO₄), all four methods put the way from the gaseous precursor to the film too far uphill, by a mean 1.6 to 1.9 eV a molecule (47% to 57% of the mean size). Their spread doesn't show this error, and how it's shared among the steps is unknown."], "members": [{"member": "Co(0001)", "rev-vdW-DF2": 0.46, "r²SCAN+rVV10": 0.35, "optB88-vdW": 0.48, "RPBE": 0.53}, {"member": "CoAl(110)", "note": "Co(CH3)Cl* has a moment, but r²SCAN+rVV10 would make the whole slab a magnet. So that method ran without spin, and its energy includes rev-vdW-DF2's change with spin, of -0.01 eV. CoCl* has a moment, but r²SCAN+rVV10 would make the whole slab a magnet. So that method ran without spin, and its energy includes rev-vdW-DF2's change with spin, of -0.49 eV. CoCl* had the program's warning on its electronic state: lower energy magnetic state. The top has a moment, but r²SCAN+rVV10 would make the whole slab a magnet. So that method ran without spin, and its energy includes rev-vdW-DF2's change with spin, of -0.54 eV. ", "rev-vdW-DF2": 0.13, "optB88-vdW": 0.09, "RPBE": 0.0}]}]}